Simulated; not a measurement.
{"formula": "SrCaGe", "space_group": "P-62m", "property": "refractive index and optical absorption", "method": {"name": "r²SCAN by independent particles, moved to HSE06's gap, without excitons, local fields, phonons or spin–orbit coupling", "program": "dft"}, "notes": ["Optical spectrum by independent particles, in the DFT code with r²SCAN, without excitons, local fields, phonons or spin–orbit coupling. Every transition is moved up by 0.15 eV, which makes the least direct gap 0.21 eV, as in HSE06. That is also its band gap."], "caution": "Some of these results are doubtful; see the notes after them.", "structure": {"cell": {"a": 8.093, "c": 4.858}, "sites": [["Sr", "3f", 0.4183, 0, 0], ["Ca", "3g", 0.7427, 0, 0.5], ["Ge", "1a", 0, 0, 0], ["Ge", "2d", "1/3", "2/3", 0.5]], "relaxed_in": "r²SCAN", "starting_structure": "a calculated one from the Open Quantum Materials Database"}, "values": {"refractive_index_at_589_nm": null, "onset_of_direct_absorption_at_1_per_μm_eV": null}, "ground_state": {"method": "r²SCAN", "program": "dft", "energy_above_hull_meV_per_atom": 42, "magnetic_order": "none"}, "notes_on_the_results": {"notes": ["The unshifted direct gap is under 0.15 eV. The dipoles grow as one over that gap, and a shift doesn't shrink them, so the absorption near the edge can be far too high. So none of the figures in these notes is given as a value.", "The transition across r²SCAN's least direct gap, at Γ, is allowed: its Kane energy 2|p|²/m is 2.47 eV, as a mean over polarisations (0.00 across c and 7.4 along c).", "Averaged over polarisations, absorption reaches 1 per μm (10⁴ cm⁻¹) at 0.21 eV, which is at the band gap of 0.21 eV, and 10 per μm at 1.50 eV. At 589 nm (2.10 eV) it is 67 per μm.", "Some polarisation reaches 1 per μm at 0.21 eV, and at 0.96 eV all of them do, a spread of 0.75 eV. By axis, it is first reached at 0.96 eV across c and 0.21 eV along c.", "Up to 7 eV, the mean ε₂, smoothed by 0.1 eV, has peaks of 9.4 at 0.3 eV, 23 at 2.1 eV, 11 at 3.7 eV and 4.7 at 5.6 eV.", "With the ions held, the mean permittivity is 21.00 in the static limit, for a long-wave index of 4.58 and a birefringence of 2.150. At 589 nm the mean refractive index is 4.35 (4.59 across c and 3.92 along c), with a birefringence of 0.666. That photon's energy lies above the direct gap, so the index there is the real part of a complex one, and can change fast with the wavelength. The mean index doesn't rise from 656 nm to 486, where it is 4.83 and 3.11, so it has no Abbe number.", "Sunlight (AM1.5G) offers 69.0 mA/cm² above the band gap of 0.21 eV, of which a film 500 nm thick on a mirror, with no reflection at its front, absorbs 67.9. With only the radiative loss of a perfect absorber with that gap, the film's efficiency would be 1.7%.", "The shift exceeds the gap that it corrects, so the strength of the absorption near the edge is uncertain.", "The remaining notes are on the crystal's structure and ground state.", "The crystal lies 42 meV per atom above another structure of this formula, a measured one (COD 1528698) in space group Pnma.", "In r²SCAN, a gap as narrow as this crystal's is often half the real one, or less."], "on_the_method": {"known_error": "Our tests don't cover a spectrum that fails its checks."}}, "run_times": {"this_property": ["HSE06 single point with band energies, 3 runs (9 atoms, 96 k-points): from 32 s (bands at 1 k-point) to 59 s (bands at 3 k-points) on 16 vCPUs (AMD EPYC), summing to 2.3 min.", "r²SCAN single point with independent-particle optics (9 atoms, 243 k-points, 130 bands, k·p interpolation between the k-points): 80 s on 4 vCPUs (AMD EPYC).", "r²SCAN single point with independent-particle optics (9 atoms, 243 k-points, 1 k-point for the optics, 43 empty bands): 37 s on 4 vCPUs (AMD EPYC).", "Together these used 45 vCPU-minutes."]}}